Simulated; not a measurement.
{"formula": "Pd2CuZn6", "space_group": "P6/mmm", "property": "Bader charges", "method": {"name": "r²SCAN, with Bader's analysis of the density", "program": "our DFT code", "known_error": "In our tests on over 100 crystals, our DFT code's and VASP's mean charges of an element differed by 0.01 e in the median, and by about 0.3 e at most, in perchlorates, where our DFT code's match a calculation with all the electrons."}, "notes": ["A Bader charge is not an oxidation state: in a salt it's usually smaller, and in an alloy it also counts how the atoms share the space.", "Our own script averages the atoms' charges, and gives any maximum of the density on a bond between two like atoms of a non-metal or metalloid to those atoms.", "Electrons between the atoms, as in an electride, count as an atom's unless the density has a maximum there."], "structure": {"cell": {"a": 7.272, "c": 2.695}, "sites": [["Pd", "2c", "1/3", "2/3", 0], ["Cu", "1a", 0, 0, 0], ["Zn", "6k", 0.3324, 0, 0.5]], "relaxed_in": "r²SCAN", "starting_structure": "a calculated one from the Alexandria database"}, "values": {"mean_charges_e": {"Pd": -0.5, "Cu": -0.11, "Zn": 0.18}, "mean_basin_volumes_Å3": {"Pd": 16.9, "Cu": 13.8, "Zn": 12.6}}, "ground_state": {"method": "r²SCAN", "program": "our DFT code", "energy_above_hull_meV_per_atom": 94, "magnetic_order": "none"}, "run_times": {"this_property": ["Our DFT code, r²SCAN single point with Bader charges (9 atoms, 882 k-points): 22 s on 4 vCPUs (AMD EPYC)."]}}